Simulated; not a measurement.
{"formula": "Ba3Sb2P", "space_group": "P-62m", "property": "phonon spectrum", "method": {"name": "harmonic phonons by finite displacements in r²SCAN+rVV10", "program": "The DFT code for the forces and phonopy 4.13 for the interpolation, with our own scripts for the force constants and sums", "known_error": "In our tests of r²SCAN on insulators without moments, the highest optical frequency at Γ, without any longitudinal shift, was typically 1.3% from the measured one (91 crystals) and the entropy at 298 K 1.2% (62), with nine in ten within about 6 and 4%, but one soft polar mode was 30% too low."}, "notes": ["The force constants are from frozen waves at 4 distinct wavevectors, on a superlattice that is at least 13 Å across.", "The LO–TO splitting is from Born charges and ε∞ found by perturbation theory with r²SCAN.", "The sums over the modes are given whether or not the crystal survives to each temperature, and leave out anharmonicity and thermal expansion.", "An instability between the calculated wavevectors could be missed, as could a weak one to a uniform strain.", "The Debye temperature is that of a Debye spectrum with the same mean frequency, and can lie far from the usual one, which rests on the sound waves.", "The dispersion's lines are in the reciprocal axes of the conventional cell, and run from Γ up to the wave that doubles the primitive cell. A point with * is interpolated, which is least sure for the lowest branches, and can make a real mode imaginary. At ζ = 0 the longitudinal modes have their shift for that direction.", "The values leave out spin–orbit coupling.", "The remaining notes are on the crystal's structure and ground state.", "Without spin–orbit coupling, a narrow gap in r²SCAN+rVV10 of a compound of Sb, Te, Hg or Tl can be too wide as well as too narrow.", "With spin–orbit coupling a gap in r²SCAN+rVV10 is usually too narrow, so it needn't be nearer the real one than the gap without."], "structure": {"cell": {"a": 8.974, "c": 6.753}, "sites": [["Ba", "3f", 0.2897, 0, 0], ["Ba", "3g", 0.6623, 0, 0.5], ["Sb", "4h", "1/3", "2/3", 0.2134], ["P", "2e", 0, 0, 0.3303]], "relaxed_in": "r²SCAN+rVV10", "starting_structure": "a calculated one from the Open Quantum Materials Database"}, "values": {"has_imaginary_modes": false, "highest_frequency_cm-1": 374, "optical_frequencies_at_gamma_cm-1": [57, 57, 66, 66, 66, 69, 69, 71, 79, 80, 82, 82, 88, 88, 88, 88, 94, 94, 104, 105, 112, 112, 112, 116, 116, 134, 162, 162, 163, 163, 182, 182, 374], "frequencies_at_zone_boundary_cm-1": {"M": [35, 39, 41, 41, 45, 54, 59, 68, 68, 73, 74, 77, 78, 78, 79, 81, 84, 85, 87, 90, 96, 99, 104, 111, 113, 119, 124, 134, 135, 162, 162, 163, 163, 182, 199, 374], "L": [41, 42, 46, 49, 54, 54, 56, 59, 60, 66, 67, 70, 78, 81, 86, 90, 91, 94, 97, 98, 107, 108, 109, 111, 111, 113, 115, 117, 154, 166, 167, 171, 171, 178, 180, 374], "A": [48, 48, 48, 51, 51, 64, 64, 64, 66, 66, 70, 70, 70, 70, 84, 86, 89, 89, 101, 101, 102, 104, 104, 112, 112, 112, 119, 119, 158, 165, 171, 171, 173, 178, 178, 374]}, "dispersion_cm-1": {"(ζ, 0, 0)": {"ζ = 0": [0, 0, 0, 57, 57, 66, 66, 66, 69, 69, 71, 79, 80, 82, 83, 88, 88, 88, 88, 94, 94, 104, 105, 111, 112, 113, 116, 128, 134, 162, 162, 163, 163, 182, 203, 374], "ζ = 1/4*": [18, 22, 34, 55, 55, 58, 58, 61, 70, 74, 74, 75, 78, 78, 83, 84, 85, 87, 89, 96, 97, 99, 105, 110, 111, 118, 119, 131, 134, 162, 162, 163, 163, 182, 201, 374], "ζ = 1/2": [35, 39, 41, 41, 45, 54, 59, 68, 68, 73, 74, 77, 78, 78, 79, 81, 84, 85, 87, 90, 96, 99, 104, 111, 113, 119, 124, 134, 135, 162, 162, 163, 163, 182, 199, 374]}, "(ζ, ζ, 0)": {"ζ = 0": [0, 0, 0, 57, 57, 66, 66, 66, 69, 69, 71, 79, 80, 82, 83, 88, 88, 88, 88, 94, 94, 104, 105, 111, 112, 113, 116, 128, 134, 162, 162, 163, 163, 182, 203, 374], "ζ = 1/3*": [29, 37, 37, 45, 45, 49, 71, 71, 71, 72, 72, 73, 79, 81, 81, 81, 86, 86, 88, 88, 91, 97, 97, 105, 121, 124, 124, 131, 135, 162, 162, 163, 163, 191, 191, 374], "ζ = 1/2": [35, 39, 41, 41, 45, 54, 59, 68, 68, 73, 74, 77, 78, 78, 79, 81, 84, 85, 87, 90, 96, 99, 104, 111, 113, 119, 124, 134, 135, 162, 162, 163, 163, 182, 199, 374]}, "(0, 0, ζ)": {"ζ = 0": [0, 0, 0, 57, 57, 66, 66, 66, 69, 69, 71, 80, 82, 82, 87, 88, 88, 88, 88, 94, 94, 104, 106, 111, 112, 112, 116, 116, 154, 162, 162, 163, 163, 182, 182, 374], "ζ = 1/4*": [27, 27, 40, 54, 59, 59, 65, 65, 66, 66, 74, 74, 78, 78, 80, 84, 92, 96, 96, 99, 101, 101, 103, 110, 113, 113, 117, 117, 156, 164, 167, 167, 168, 180, 180, 374], "ζ = 1/2": [48, 48, 48, 51, 51, 64, 64, 64, 66, 66, 70, 70, 70, 70, 84, 86, 89, 89, 101, 101, 102, 104, 104, 112, 112, 112, 119, 119, 158, 165, 171, 171, 173, 178, 178, 374]}}, "density_of_states": {"bin_width_cm-1": 20, "percent_of_modes": [0, 4, 14, 19, 20, 17, 3, 2, 12, 4, 0, 0, 0, 0, 0, 0, 0, 0, 3]}, "mean_frequency_cm-1": 106, "mean_frequency_by_element_cm-1": {"Ba": 83, "Sb": 94, "P": 196}, "debye_temperature_of_the_mean_frequency_K": 203, "widest_gap_cm-1": 171, "branch_groups": [{"branches": 35, "range_cm-1": [0, 203], "kinetic_energy_percent": {"Ba": 51, "Sb": 34, "P": 14}}, {"branches": 1, "range_cm-1": [374, 374], "kinetic_energy_percent": {"P": 100}}], "zero_point_energy_meV_per_atom": 19.7, "vibrational_free_energy_meV_per_atom": {"50 K": 18, "100 K": 10, "200 K": -20, "298 K": -61, "600 K": -233, "1000 K": -522}, "vibrational_entropy_J_per_K_mol_atoms": {"50 K": 8.6, "100 K": 20.5, "200 K": 35.9, "298 K": 45.5, "600 K": 62.6, "1000 K": 75.3}, "isochoric_heat_capacity_J_per_K_mol_atoms": {"50 K": 13.5, "100 K": 20.4, "200 K": 23.5, "298 K": 24.3, "600 K": 24.8, "1000 K": 24.9}, "isochoric_specific_heat_at_298_K_J_per_g_K": 0.212, "mean_on_site_force_constant_N_per_m": {"Ba": 63, "Sb": 75, "P": 83}, "rms_displacement_along_one_axis_at_298_K_Å": {"Ba": 0.113, "Sb": 0.117, "P": 0.117}, "rms_displacement_along_one_axis_at_0_K_Å": {"Ba": 0.041, "Sb": 0.043, "P": 0.058}, "rms_displacement_by_axis_at_298_K_Å": {"Ba": {"c": 0.115, "perpendicular to c": 0.113}, "Sb": {"c": 0.111, "perpendicular to c": 0.121}, "P": {"c": 0.105, "perpendicular to c": 0.122}}}, "ground_state": {"method": "r²SCAN+rVV10", "program": "dft", "energy_above_hull_meV_per_atom": 28, "magnetic_order": "none"}, "notes_on_the_results": {"notes": ["The optical frequencies at Γ are without the shift of the longitudinal modes, which takes none above the highest.", "The zone's boundary is listed only where a wave doubles the cell. The softest mode there has 50% of its kinetic energy on Ba and 49% on Sb, and moves the atoms mostly perpendicular to c."]}, "run_times": {"this_property": ["r²SCAN+rVV10 single point (12 atoms, 6×6×6 k-mesh): 60 s on 4 vCPUs (Intel Xeon).", "r²SCAN+rVV10 single point, 33 runs: from 32 s (12 atoms, 6×6×6 k-mesh) to 1.7 min (24 atoms, 108 k-points) on 16 vCPUs (AMD EPYC), summing to 42 min.", "r²SCAN DFPT permittivity and Born charges with their ground state (12 atoms, 80 k-points, 441-point k-mesh for the density and further k-points of its own for the field's response): 3.0 min on 16 vCPUs (AMD EPYC).", "phonopy, phonon spectrum and thermal properties from given force constants (12 atoms): 2 s on 4 vCPUs (AMD EPYC).", "phonopy, phonon density of states from given force constants (12 atoms): 2 s on 4 vCPUs (AMD EPYC).", "phonopy, phonon dispersion from given force constants (12 atoms): 2 s on 4 vCPUs (AMD EPYC).", "Together these used 12 vCPU-hours."]}}